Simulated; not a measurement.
{"formula": "Y3InS6", "space_group": "Pnnm", "property": "band gap", "method": {"name": "HSE06, without phonons or spin–orbit coupling, but for the values that name the coupling", "program": "dft", "known_error": "In our tests on 150 semiconductors to which it gave 1 to 4 eV, HSE06 missed the measured gap by 0.3 eV on average, and was up to about 1 eV too narrow in ionic ones."}, "values": {"band_gap_eV": 1.86, "gap_type": "direct", "valence_top_at": "Γ", "conduction_bottom_at": "Γ", "least_direct_gap_eV": 1.86, "band_gap_with_spin_orbit_eV": 1.86}, "structure": {"cell": {"a": 13.51, "b": 16.473, "c": 3.847}, "sites": [["Y", "4g", 0.2488, 0.1073, 0], ["Y", "4g", 0.3105, 0.8543, 0], ["Y", "4g", 0.4612, 0.2757, 0], ["In", "2a", 0, 0, 0], ["In", "2c", 0, 0.5, 0], ["S", "4g", 0.1116, 0.8824, 0], ["S", "4g", 0.1126, 0.2539, 0], ["S", "4g", 0.1821, 0.713, 0], ["S", "4g", 0.1919, 0.4796, 0], ["S", "4g", 0.404, 0.5861, 0], ["S", "4g", 0.4805, 0.1047, 0]], "relaxed_in": "r²SCAN", "starting_structure": "a calculated one from the Materials Cloud three-dimensional crystals database, as copied in the data set Massive Atomic Diversity"}, "ground_state": {"method": "r²SCAN", "program": "dft", "energy_above_hull_meV_per_atom": 12, "band_gap_eV": 1.38, "magnetic_order": "none"}, "notes_on_the_results": {"notes": ["Spin–orbit coupling doesn't change the gap in r²SCAN on this structure, and so is taken not to change HSE06's."]}, "run_times": {"this_property": ["HSE06 single point with band energies (40 atoms, 10 k-points, bands at 7 k-points): 57 s on 32 vCPUs (AMD EPYC).", "r²SCAN+SOC single point with band energies (40 atoms, 12 k-points, with a search for the band edges over many further k-points): 94 s on 16 vCPUs (AMD EPYC).", "Together these used 55 vCPU-minutes.", "Of these, the runs added for a study of the band edges with spin–orbit coupling (methods run: r²SCAN+SOC) used 25 vCPU-minutes.", "A calculation may also rest on runs that weren't added for it."]}}